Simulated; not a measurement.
{"formula": "Ba3Mg2Ag7", "space_group": "R-3m", "property": "Bader charges", "method": {"name": "r²SCAN, with Bader's analysis of the density", "program": "our DFT code", "known_error": "In our tests on over 100 crystals, our DFT code's and VASP's mean charges of an element differed by 0.01 e in the median, and by about 0.3 e at most, in perchlorates, where our DFT code's match a calculation with all the electrons."}, "notes": ["Sites are numbered by element in the order of the structure's list, and are given only where an element's atoms differ by 0.05 e or more.", "A Bader charge is not an oxidation state: in a salt it's usually smaller, and in an alloy it also counts how the atoms share the space.", "Our own script averages the atoms' charges, and gives any maximum of the density on a bond between two like atoms of a non-metal or metalloid to those atoms.", "Electrons between the atoms, as in an electride, count as an atom's unless the density has a maximum there."], "structure": {"cell": {"a": 6.126, "c": 27.73}, "sites": [["Ba", "3a", 0, 0, 0], ["Ba", "6c", 0, 0, 0.1447], ["Mg", "6c", 0, 0, 0.3291], ["Ag", "3b", 0, 0, 0.5], ["Ag", "18h", 0.1601, 0.8399, 0.4132]], "relaxed_in": "r²SCAN", "starting_structure": "a calculated one from the Alexandria database"}, "values": {"mean_charges_e": {"Ba": 1.13, "Mg": 1.39, "Ag": -0.88}, "charges_of_unlike_sites_e": {"Ag1": -0.53, "Ag2": -0.94}, "mean_basin_volumes_Å3": {"Ba": 28.4, "Mg": 8.3, "Ag": 28.4}}, "ground_state": {"method": "r²SCAN", "program": "our DFT code", "energy_above_hull_meV_per_atom": 71, "magnetic_order": "none"}, "run_times": {"this_property": ["Our DFT code, r²SCAN single point with Bader charges (12 atoms, 320 k-points): 34 s on 4 vCPUs (AMD EPYC)."]}}